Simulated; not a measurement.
{"material": "amorphous SiO₂/largely crystalline HfO₂ with an oxide layer of Y, at 3.6×10¹⁴ cations/cm²", "family": "thinner and thicker dipole layers between amorphous silica and largely crystalline hafnia", "design": {"dopant": "Y", "codopant": null, "share": 50, "cations": 4}, "added_cations_1e14_per_cm2": {"Y": 3.63}, "method": "Learned potentials made this structure. NEP89 quenched the two films, and PET-MAD relaxed them, and then, with every mass set to 25 u, melted the middle of the stack at 5000 K, held it at 3200 K for 4.5 ps, cooled it to 1400 K in 9 ps and then to 100 K, and relaxed it. r²SCAN at 500 eV (PAW, Γ point, dipole correction) then relaxed it for up to 12 steps, towards 0.12 eV/Å. Atoms tagged 0 stayed where the potentials put them, and those tagged 2 moved as one body. The undoped stacks' and crystalline oxides' values were calculated beforehand in the DFT code, with the same PAW files. A threshold shift is the vacuum step of a blank, which is the same stack with a layer of HfO₂, less this stack's. The blank's layer has as many cations as this one. What HSE06 adds to the blank is taken from a blank with eight. No cell was tested for whether bonds still join the silica to the hafnia.", "check_against_measurements": "At this dose the method failed its check. With La, Al and Y, mean shifts from the blank were 0.165 V off, where predicting no shift gives 0.166, though the three came out in the measured order. From the stack with no layer, which wasn't the check's zero, they were 0.05 V off. The measured values were interpolated or scaled from other doses, and the other elements and quantities are unchecked at this one. Measured with Y alone, in other stacks: −0.14 V for 0.1 nm of its oxide, and −0.22 V for 0.7 nm (Zheng et al., IEEE Transactions on Electron Devices, 2022).", "limits": "There is no silicon channel, gate metal or fixed charge, and the layer was put at the interface by hand. The potentials have no explicit long-range electrostatics. PET-MAD's energies favour large dipoles more than r²SCAN's do, so it probably exaggerates differences between layers. The slab's free faces can set its gap. The melt's height is fixed by an assumed volume for each oxide, which the added thickness mostly repeats.", "note": "This is one small glass. Its step scatters from glass to glass by 0.6 to 1.2 V, depending on the layer, so only the mean of many is a prediction. A state's shares are as the DFT code divides it among the atoms, and another division would give other shares.", "zero_of_the_shifts": "The blank only adds HfO₂ to HfO₂, which should shift nothing, yet its vacuum step lies 0.21 ± 0.05 V from that of the stack with no layer, for an unknown cause. So the zero of these shifts is unsure by about that much, and those from the blank were mostly more negative than the measured ones. This layer's mean shift is negative from the blank and positive from the stack with no layer, so the calculation doesn't show which way it moves a threshold.", "threshold_shift_of_all_cells_V": {"mean": -0.165, "standard_error": 0.071, "cells": 128, "mean_from_the_stack_with_no_layer": 0.048}, "r2SCAN": {"vacuum_step_hafnia_less_silica_eV": -1.12, "slab_gap_eV": 3.908, "highest_filled_state_shares": {"O": 0.92, "Si": 0.01, "Hf": 0.03, "Y": 0.04}, "lowest_empty_state_shares": {"O": 0.39, "Si": 0.0, "Hf": 0.61, "Y": 0.0}, "threshold_shift_V": -0.129, "largest_force_left_eV_per_angstrom": 0.09, "dopants": {"Y": {"effective_coordination_number": 5.46, "oxygen_bond_angstrom": 2.252, "share_of_its_oxygens_on_Si": 0.22, "share_of_its_oxygens_on_Hf": 0.89}}, "Si_O_Si_bridges": 44, "oxygens_on_one_Si": 8, "O_O_bonds": 0}, "structure_from_the_learned_potentials": {"cell_angstrom": [10.5, 10.5, 28.0], "elements": "O O O O O O O O O O Si O O Si O Si O Si Si Si O O Si O Si Si O O O O O O O O O Si Si Si Si O O O O Si Si Si Si O O O O O O Si O Si Si Si O Si Si O O O Si O O O O O O O Hf O O Hf O O O Hf Hf O Hf O Hf Hf Hf Hf O Hf O O Hf O O O Hf Hf Hf O O O O O O O O O O O O Hf Hf O Hf Hf O O O Hf O O Hf O O O O O Hf O O O O O O Hf O O Hf O O O O Hf Y Y Y O O O O Y O O", "tags": "0000001010011001100101110011100000010111111100110101001010111010101111111112112222111122112121221122222111122212112212111111212121221221221122221111111111", "positions_angstrom": [[5.554, 1.892, 6.278], [6.562, 4.452, 5.77], [10.26, 9.547, 7.716], [0.335, 1.472, 8.834], [4.855, 10.169, 7.643], [3.696, 0.195, 5.302], [9.065, 4.927, 11.766], [0.95, 10.071, 5.389], [1.68, 9.066, 12.308], [6.982, 8.707, 7.744], [5.445, 3.518, 6.573], [4.015, 1.0, 16.602], [4.628, 1.252, 11.715], [2.313, 3.588, 6.206], [0.058, 5.784, 7.981], [3.55, 7.166, 9.675], [2.254, 5.496, 12.666], [0.138, 5.9, 6.367], [1.889, 1.726, 8.438], [5.362, 0.558, 15.793], [4.656, 7.613, 8.548], [2.076, 7.111, 9.009], [4.368, 8.159, 12.353], [7.699, 3.698, 9.892], [2.177, 0.62, 5.762], [10.296, 10.442, 9.044], [6.887, 3.658, 12.544], [9.976, 1.604, 16.974], [8.936, 2.277, 11.559], [8.821, 9.131, 5.685], [3.919, 3.954, 6.115], [5.776, 3.847, 8.162], [0.394, 7.495, 6.017], [2.238, 0.575, 7.371], [6.264, 9.827, 5.502], [5.674, 0.511, 12.704], [7.304, 8.705, 6.13], [3.183, 1.816, 11.218], [0.831, 6.108, 9.361], [10.145, 6.841, 13.071], [8.857, 0.149, 9.854], [6.489, 5.969, 9.988], [3.662, 8.251, 10.896], [2.64, 4.861, 11.242], [7.601, 5.665, 6.213], [6.919, 4.729, 8.966], [8.673, 0.689, 11.415], [5.104, 9.504, 12.9], [7.612, 5.646, 7.835], [3.77, 5.722, 10.4], [9.173, 5.46, 5.766], [9.93, 0.016, 12.205], [2.057, 3.175, 7.754], [10.387, 9.056, 6.173], [0.867, 9.848, 10.084], [5.102, 0.3, 6.159], [6.654, 7.368, 10.792], [5.566, 8.991, 8.508], [1.39, 4.808, 10.174], [0.958, 10.291, 11.657], [8.094, 3.645, 11.48], [7.103, 7.134, 5.676], [2.276, 3.41, 15.762], [1.957, 2.213, 5.34], [9.417, 6.514, 11.674], [1.336, 4.87, 5.856], [6.194, 8.792, 10.059], [8.131, 7.478, 11.429], [3.22, 3.389, 11.565], [10.328, 6.847, 10.379], [2.982, 1.615, 9.624], [7.185, 0.42, 12.078], [1.15, 2.865, 17.193], [6.463, 7.102, 17.052], [8.396, 6.913, 19.02], [1.342, 7.203, 21.165], [4.79, 4.467, 18.57], [8.284, 1.768, 18.966], [8.341, 5.838, 22.641], [10.092, 4.538, 22.27], [4.844, 1.954, 21.168], [4.844, 5.835, 22.638], [10.032, 5.565, 18.582], [6.641, 1.241, 16.655], [9.878, 0.349, 18.521], [8.317, 3.026, 17.045], [6.59, 9.787, 22.267], [6.594, 4.542, 22.268], [10.279, 9.173, 17.654], [4.64, 8.169, 17.447], [6.59, 8.315, 20.876], [6.711, 4.212, 16.668], [1.341, 1.953, 21.17], [1.27, 6.796, 18.987], [1.34, 8.643, 22.69], [8.34, 0.585, 22.645], [6.504, 5.459, 18.402], [8.439, 8.178, 17.242], [10.09, 9.789, 22.268], [3.093, 3.064, 20.884], [10.092, 3.065, 20.882], [8.339, 8.644, 22.688], [4.845, 3.395, 22.695], [1.455, 1.325, 18.696], [5.235, 5.469, 14.657], [1.527, 4.233, 18.602], [4.852, 1.726, 19.105], [4.838, 0.585, 22.64], [10.092, 8.314, 20.878], [3.092, 8.316, 20.878], [3.36, 6.569, 16.899], [8.341, 7.203, 21.163], [3.147, 5.497, 18.646], [8.026, 9.779, 18.444], [4.841, 7.203, 21.164], [3.093, 4.538, 22.27], [8.068, 8.546, 15.402], [1.342, 5.834, 22.639], [8.275, 4.39, 18.642], [6.789, 4.257, 14.481], [1.321, 6.201, 15.147], [10.106, 4.16, 16.963], [1.483, 7.648, 13.609], [2.858, 9.157, 17.743], [8.342, 3.396, 22.695], [1.214, 8.87, 15.011], [10.089, 5.786, 20.683], [8.582, 3.407, 15.057], [8.342, 1.952, 21.17], [5.127, 9.704, 18.66], [1.341, 3.392, 22.698], [3.084, 0.537, 20.684], [7.805, 5.902, 14.332], [3.092, 5.788, 20.684], [10.087, 0.536, 20.685], [3.374, 0.449, 18.458], [4.841, 8.643, 22.691], [6.589, 0.537, 20.684], [6.534, 0.634, 18.627], [4.789, 6.975, 19.086], [1.339, 0.584, 22.642], [6.593, 5.787, 20.68], [6.594, 3.065, 20.881], [3.09, 9.79, 22.268], [6.403, 7.561, 14.592], [1.324, 7.847, 16.818], [3.142, 5.128, 14.763], [1.892, 1.113, 11.9], [9.785, 6.654, 16.855], [5.361, 9.396, 15.855], [5.728, 7.231, 12.159], [9.806, 5.373, 14.941], [5.598, 1.119, 14.244], [3.606, 7.557, 13.631]]}, "structure_after_r2SCAN": {"cell_angstrom": [10.5, 10.5, 28.0], "elements": "O O O O O O O O O O Si O O Si O Si O Si Si Si O O Si O Si Si O O O O O O O O O Si Si Si Si O O O O Si Si Si Si O O O O O O Si O Si Si Si O Si Si O O O Si O O O O O O O Hf O O Hf O O O Hf Hf O Hf O Hf Hf Hf Hf O Hf O O Hf O O O Hf Hf Hf O O O O O O O O O O O O Hf Hf O Hf Hf O O O Hf O O Hf O O O O O Hf O O O O O O Hf O O Hf O O O O Hf Y Y Y O O O O Y O O", "tags": "0000001010011001100101110011100000010111111100110101001010111010101111111112112222111122112121221122222111122212112212111111212121221221221122221111111111", "positions_angstrom": [[5.554, 1.892, 6.278], [6.562, 4.452, 5.77], [10.26, 9.547, 7.716], [0.335, 1.472, 8.834], [4.855, 10.169, 7.643], [3.696, 0.195, 5.302], [9.106, 4.887, 11.725], [0.95, 10.071, 5.389], [1.715, 9.059, 12.303], [6.982, 8.707, 7.744], [5.445, 3.518, 6.573], [4.096, 0.781, 16.476], [4.657, 1.258, 11.656], [2.313, 3.588, 6.206], [0.058, 5.784, 7.981], [3.552, 7.127, 9.645], [2.284, 5.515, 12.562], [0.138, 5.9, 6.367], [1.889, 1.726, 8.438], [5.455, 0.365, 15.674], [4.656, 7.613, 8.548], [2.076, 7.097, 8.988], [4.379, 8.116, 12.339], [7.75, 3.686, 9.832], [2.177, 0.62, 5.762], [10.296, 10.442, 9.044], [6.932, 3.558, 12.454], [10.106, 1.348, 16.812], [9.016, 2.246, 11.489], [8.821, 9.131, 5.685], [3.919, 3.954, 6.115], [5.776, 3.847, 8.162], [0.394, 7.495, 6.017], [2.238, 0.575, 7.371], [6.264, 9.827, 5.502], [5.694, 0.477, 12.62], [7.304, 8.705, 6.13], [3.196, 1.8, 11.194], [0.836, 6.099, 9.347], [10.19, 6.791, 13.041], [8.857, 0.116, 9.837], [6.499, 5.956, 9.991], [3.655, 8.167, 10.894], [2.655, 4.834, 11.162], [7.601, 5.665, 6.213], [6.919, 4.729, 8.966], [8.706, 0.663, 11.391], [5.09, 9.494, 12.789], [7.612, 5.646, 7.835], [3.792, 5.656, 10.299], [9.173, 5.46, 5.766], [9.95, -0.016, 12.194], [2.057, 3.175, 7.754], [10.387, 9.056, 6.173], [0.878, 9.848, 10.075], [5.102, 0.3, 6.159], [6.672, 7.358, 10.782], [5.566, 8.991, 8.508], [1.389, 4.777, 10.121], [0.982, 10.274, 11.65], [8.15, 3.602, 11.411], [7.103, 7.134, 5.676], [2.349, 3.263, 15.53], [1.957, 2.213, 5.34], [9.437, 6.481, 11.66], [1.336, 4.87, 5.856], [6.203, 8.782, 10.058], [8.139, 7.445, 11.453], [3.218, 3.371, 11.545], [10.334, 6.837, 10.364], [2.995, 1.605, 9.604], [7.212, 0.405, 12.023], [1.299, 2.606, 16.976], [6.628, 6.879, 16.909], [8.53, 6.628, 18.885], [1.49, 6.901, 21.021], [4.952, 4.204, 18.453], [8.429, 1.513, 18.825], [8.49, 5.535, 22.496], [10.24, 4.236, 22.125], [4.993, 1.652, 21.024], [4.993, 5.532, 22.493], [10.171, 5.281, 18.434], [6.749, 1.01, 16.527], [10.031, 0.108, 18.372], [8.454, 2.767, 16.891], [6.738, 9.484, 22.123], [6.743, 4.239, 22.124], [10.435, 8.891, 17.612], [4.798, 7.915, 17.296], [6.739, 8.012, 20.731], [6.833, 3.976, 16.55], [1.49, 1.65, 21.025], [1.421, 6.494, 18.85], [1.489, 8.341, 22.546], [8.488, 0.282, 22.5], [6.652, 5.214, 18.269], [8.594, 7.932, 17.127], [10.238, 9.486, 22.124], [3.241, 2.761, 20.739], [10.241, 2.762, 20.737], [8.487, 8.341, 22.543], [4.994, 3.092, 22.55], [1.595, 1.072, 18.543], [5.36, 5.358, 14.536], [1.711, 3.931, 18.407], [4.993, 1.447, 18.967], [4.987, 0.282, 22.495], [10.24, 8.011, 20.734], [3.24, 8.013, 20.733], [3.508, 6.308, 16.754], [8.49, 6.9, 21.018], [3.302, 5.217, 18.492], [8.175, 9.541, 18.288], [4.989, 6.9, 21.019], [3.242, 4.236, 22.126], [8.242, 8.363, 15.304], [1.491, 5.531, 22.494], [8.421, 4.119, 18.493], [6.883, 4.101, 14.411], [1.432, 6.068, 15.031], [10.252, 3.896, 16.806], [1.529, 7.6, 13.57], [3.022, 8.886, 17.624], [8.491, 3.093, 22.55], [1.268, 8.752, 15.02], [10.238, 5.483, 20.538], [8.676, 3.194, 14.914], [8.49, 1.649, 21.025], [5.288, 9.445, 18.492], [1.49, 3.09, 22.553], [3.233, 0.234, 20.539], [7.948, 5.707, 14.27], [3.24, 5.485, 20.539], [10.236, 0.234, 20.54], [3.507, 0.178, 18.33], [4.99, 8.34, 22.547], [6.738, 0.234, 20.539], [6.684, 0.38, 18.49], [4.944, 6.712, 18.93], [1.487, 0.281, 22.498], [6.742, 5.484, 20.536], [6.743, 2.763, 20.736], [3.239, 9.487, 22.124], [6.58, 7.395, 14.474], [1.47, 7.594, 16.747], [3.256, 5.025, 14.608], [1.91, 1.104, 11.887], [9.92, 6.39, 16.729], [5.482, 9.203, 15.692], [5.745, 7.199, 12.139], [9.966, 5.144, 14.801], [5.648, 1.04, 14.17], [3.649, 7.502, 13.624]]}, "run_times": ["melt and quench of 2 cells with the learned potential PET-MAD, 64 runs (154 atoms): 2,004 to 4,438 s each on 4 vCPUs (AMD EPYC, Intel Xeon).", "r²SCAN relaxation, 128 runs (154 atoms): 98 to 738 s each on 16 vCPUs (AMD EPYC, Intel Xeon).", "HSE06 single point, 4 runs (154 atoms): 364 to 607 s each on 16 vCPUs (AMD EPYC)."]}